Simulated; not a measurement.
{"material": "amorphous Si₈₀B₂₀ oxynitride with 53% N", "nominal_atomic_percent": {"B": 7.99, "N": 31.82, "O": 28.21, "Si": 31.97}, "how_its_cells_were_made": "The learned potential PET-MAD-S 1.6 cooled 6 melts of about 100 atoms (starting temperature 4000 to 4300 K) at 110 to 120 K/ps, with its pressure corrected to DFT's, to 45% of their starting temperature, and then to 300 K in a few ps. VASP, in r²SCAN+rVV10 without spin, then relaxed each glass's atoms and volume at 0 K. Springs kept the hot anions from pairing. So fast a quench leaves more disorder than a real glass has, and the composition may really crystallise or unmix.", "caution": "Some of these results are doubtful; see the notes after them.", "cell": "Number 4 of 6. One cell's values scatter about the glass's.", "atoms_in_the_cell": {"B": 8, "N": 32, "O": 30, "Si": 33}, "structure": {"method": "A learned potential's quench, last relaxed in r²SCAN+rVV10 by our DFT code.", "cubic_cell_side_angstrom": 10.78, "positions_angstrom": {"B": [[4.85, 10.71, 6.84], [0.14, 3.58, 2.94], [0.26, 1.19, 1.57], [6.85, 1.6, 3.28], [2.86, 5.18, 7.11], [5.41, 2.41, 1.41], [9.42, 8.19, 0.6], [6.73, 10.07, 3.5]], "N": [[2.1, 1.42, 7.3], [2.43, 7.95, 4.54], [7.25, 10.09, 2.1], [0.59, 6.39, 6.22], [1.64, 0.62, 1.69], [4.8, 6.6, 3.88], [3.42, 5.1, 5.97], [2.32, 4.48, 0.05], [0.94, 0.37, 4.82], [2.19, 5.6, 8.23], [4.06, 2.4, 0.8], [6.23, 8.89, 4.14], [2.92, 1.67, 4.28], [9.24, 2.98, 10.68], [6.88, 0.52, 4.26], [4.73, 7.84, 6.46], [3.64, 10.28, 6.05], [0.71, 3.17, 8.92], [7.15, 7.41, 6.43], [6.08, 5.09, 5.89], [8.17, 1.93, 2.71], [6.75, 7.27, 1.76], [8.94, 5.2, 6.09], [7.69, 6.51, 3.88], [9.8, 0.59, 0.94], [7.32, 2.06, 6.66], [8.27, 4.59, 2.09], [6.22, 10.23, 6.6], [2.44, 1.06, 9.76], [5.55, 1.98, 2.78], [0.25, 2.17, 2.63], [10.13, 3.91, 4.11]], "O": [[2.16, 8.26, 7.15], [1.22, 6.72, 0.64], [7.93, 1.2, 9.3], [7.54, 5.01, 10.39], [3.77, 8.31, 2.1], [0.61, 4.5, 2.08], [4.95, 4.78, 10.51], [10.73, 6.48, 3.92], [5.12, 2.52, 5.47], [10.46, 0.83, 9.13], [10.6, 8.79, 5.24], [8.91, 3.47, 8.16], [5.82, 6.07, 8.51], [4.02, 10.62, 0.91], [0.66, 7.66, 8.98], [8.99, 10.77, 5.9], [10.62, 8.79, 0.29], [4.3, 4.05, 3.67], [2.64, 8.68, 10.52], [9.64, 10.38, 3.37], [4.73, 0.85, 7.87], [9.38, 7.11, 1.47], [3.73, 3.15, 8.9], [6.39, 3.46, 8.64], [8.27, 8.73, 0.06], [10.61, 5.26, 9.64], [2.65, 5.95, 2.58], [6.52, 2.83, 0.69], [5.48, 8.82, 0.11], [7.3, 3.48, 4.4]], "Si": [[6.15, 8.69, 5.86], [4.59, 5.19, 4.79], [8.58, 3.48, 3.41], [6.51, 3.32, 5.8], [3.26, 8.57, 5.99], [3.42, 1.6, 8.43], [6.9, 8.76, 0.96], [2.96, 1.01, 0.63], [3.34, 7.25, 3.24], [0.76, 7.51, 4.91], [8.16, 6.31, 2.23], [9.94, 3.8, 9.34], [7.64, 2.47, 8.27], [7.75, 6.1, 5.51], [6.19, 4.84, 9.5], [2.39, 0.73, 5.74], [1.27, 6.99, 7.64], [1.14, 8.01, 10.49], [8.71, 0.35, 2.25], [6.26, 7.34, 3.39], [4.41, 2.46, 3.99], [1.38, 4.65, 9.41], [3.77, 3.68, 10.48], [5.76, 6.55, 6.99], [1.08, 1.54, 8.75], [7.89, 3.75, 0.66], [7.42, 0.51, 5.9], [3.95, 9.04, 0.66], [1.72, 5.4, 1.38], [10.28, 5.38, 5.15], [1.52, 1.21, 3.38], [9.32, 1.29, 10.23], [10.21, 10.31, 4.88]]}}, "density": {"method": "The volume that VASP's r²SCAN+rVV10 gave after the learned potential's quench.", "known_error": "It was 4% from the measured density (root mean square) in 45 oxide glasses and dense films.", "g_per_cm3": 2.57}, "thermal_conductivity": {"method": "Calculated by the harmonic theory of Allen and Feldman, in r²SCAN+rVV10 without spin, by our plane-wave PAW DFT code. That relaxed the cell's atoms again at its volume, to 0.003 eV/Å, and found its force constants by perturbation theory, at 500 eV and Γ. They were interpolated to 4×4×4 wavevectors, with the long-ranged forces of the Born charges. A mode's diffusivity sums its couplings to the others by the heat flux, and we gave that sum's delta function a Gaussian's standard deviation of 1.8 meV, which is four spacings of the lower half of the modes. The modes have Bose–Einstein statistics, and the structure is frozen at every temperature. Anharmonicity, the long free paths of sound waves, any electrons' heat and a film's interfaces are left out.", "known_error": "It usually reads low, and it failed its check on films. For about 55 bulk oxide glasses at room temperature, it gave a median 0.8 of the measured value, and 0.65 to 1.1 for eight in ten. About a quarter of those were measured as diffusivities, which we multiplied by our own heat capacities. For 19 oxide and nitride films the median was 0.8 too, but that range was 0.5 to 1.6, and it predicted the changes between one laboratory's films no better than assuming none. In–Zn and In–Ga–Zn oxides read 0.45 to 0.75, and no oxide of Hf or Zr could be checked. Other temperatures are nearly unchecked, and the cold values can be much lower still, as Si₃N₄'s was at 100 K.", "at_300_k_w_per_m_k": 1.06, "along_x_y_and_z_at_300_k_w_per_m_k": [1.2, 0.955, 1.02], "by_temperature_w_per_m_k": {"100 K": 0.422, "150 K": 0.65, "200 K": 0.825, "250 K": 0.957, "300 K": 1.06, "400 K": 1.2, "500 K": 1.29, "600 K": 1.35}}, "dielectric_response": {"method": "Perturbation theory in r²SCAN+rVV10 by our DFT code, on a shifted 2×2×2 mesh, with the ions' part from the harmonic modes at Γ. One soft mode can dominate that part in a cell.", "known_error": "These weren't themselves checked against measurements. In 356 oxide cells both constants were a median 2% above those of a method in VASP, whose static constant erred by about 25% against measured oxides. That one was 1.6 to 1.8 times too high for five of nine films with much La or Zr, and only 0.4 to 0.6 of the four highest measured constants, those of Nb₂O₅, SrTa₂O₆, LaLuO₃ and a bismuth borate.", "electronic_dielectric_constant": 3.01, "static_dielectric_constant": 5.64, "mean_born_charges_e": {"B": 2.05, "N": -2.13, "O": -1.79, "Si": 3.2}}, "notes_on_the_results": {"caution": ["In this cell, as last relaxed in r²SCAN+rVV10 by our DFT code, boron has only two neighbours within 2 Å at 1 of 8 sites. The learned potential's fast quench often leaves such atoms, which a real glass needn't have. In r²SCAN+rVV10, cells with them typically have a harmonic mode at 1,800 to 2,100 cm⁻¹, which cells without them lack."]}, "run_times": ["r²SCAN+rVV10 relaxation, perturbation theory with a field and Allen–Feldman sums in our DFT code (103 atoms): 422 s on 16 vCPUs (AMD EPYC)."]}